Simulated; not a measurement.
{"formula": "SrHI", "space_group": "P4/nmm", "property": "band gap under pressure", "method": {"name": "r²SCAN+rVV10, from cells of slightly less and more volume with the shape and atoms relaxed, at 0 K", "program": "dft", "known_error": "In our tests of r²SCAN on nine mostly stiff crystals without moments, the gap's dE/d ln V was on average 1.0 eV from the measured one and its dE/dP 7 meV per GPa, though a soft crystal's error per GPa can be many times that."}, "notes": ["Its molecules, chains or layers are only weakly bound to one another, so the modulus, and any slope per GPa, is rough.", "The slopes leave out spin–orbit coupling, which can change them.", "The remaining notes are on the crystal's structure and ground state.", "The gap in r²SCAN+rVV10 is typically 20 to 30% too narrow, by our tests.", "With spin–orbit coupling a gap in r²SCAN+rVV10 is usually too narrow, so it needn't be nearer the real one than the gap without."], "structure": {"origin_choice": 2, "cell": {"a": 4.303, "c": 8.381}, "sites": [["Sr", "2c", 0.25, 0.25, 0.1551], ["H", "2a", 0.75, 0.25, 0], ["I", "2c", 0.25, 0.25, 0.6678]], "relaxed_in": "r²SCAN+rVV10", "starting_structure": "a calculated one from the Materials Project"}, "values": {"gap_slope_with_pressure_meV_per_GPa": null, "gap_slope_with_log_volume_eV": null, "least_direct_gap_slope_with_log_volume_eV": 4.26, "hydrostatic_bulk_modulus_GPa": 16.5}, "ground_state": {"method": "r²SCAN+rVV10", "program": "dft", "energy_above_hull_meV_per_atom": 0, "band_gap_eV": 3.65, "band_gap_with_spin_orbit_eV": 3.51, "magnetic_order": "none"}, "notes_on_the_results": {"notes": ["With 2% less and more volume (steps of 0.02 in ln V), and the shape and atoms relaxed, the pressure changes by +0.35 and −0.31 GPa, which is a bulk modulus of 16.5 GPa. Each 1% of volume changes a by −0.05% and c by 1.10%.", "The r²SCAN+rVV10 gap changes by −36 meV when squeezed and by +50 meV when stretched. Those make no single slope, as the bottom of the conduction bands moves to another k-point when squeezed. The squeezed side alone gives a dE/d ln V of 1.78 eV and the stretched side 2.52, and neither counts as a result.", "The least direct gap changes by −84 meV when squeezed and by +87 meV when stretched, so its dE/d ln V is 4.26 eV and its dE/dP is −258.6 meV per GPa."]}, "run_times": {"this_property": ["r²SCAN+rVV10 relaxation in a fixed cell, 5 runs (6 atoms, 216 k-points): from 9 s (1 step) to 19 s (4 steps) on 4 vCPUs (AMD EPYC), summing to 71 s.", "r²SCAN+rVV10 single point with band energies, 3 runs (6 atoms, 64 k-points, bands at 25 k-points): 10 s each on 4 vCPUs (AMD EPYC), summing to 30 s.", "Together these used 6.7 vCPU-minutes."]}}